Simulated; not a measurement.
{"formula": "ThBr3Cl", "space_group": "C2/m", "property": "refractive index and optical absorption", "method": {"name": "r²SCAN+rVV10 by independent particles, moved to HSE06's gap, without excitons, local fields, phonons or spin–orbit coupling", "program": "dft", "known_error": "In our tests on 54 crystals with direct gaps over 1.2 eV, it missed the refractive index measured below the gap by 3% on average, while Abbe numbers were about a quarter too high, and absorption near the edge was often only half the measured."}, "notes": ["Local fields would lower the index and the absorption most for light polarised perpendicular to its layers. In our tests on four layered semiconductors, that index less the one within the layers was 0.2 to 0.6 too high, so a large birefringence may be half the real one, and a small one many times too small or of the wrong sign.", "The onsets rest on HSE06's gap, which is too narrow in such halides, and leave out excitons, which lower a real edge and so take back part of that error. In our tests on five, that gap lay from 1.5 eV under the measured edge of absorption to 0.3 above it.", "Coordinates of k are in the reciprocal axes of the conventional cell.", "The remaining notes are on the crystal's structure and ground state.", "The gap of a halide in r²SCAN+rVV10 is typically 25 to 35% too narrow, by our tests."], "caution": "The crystal's structure or ground state is in some doubt; see the notes after the results.", "values": {"refractive_index_at_long_wavelengths": 2.0, "electronic_permittivity": 4.02, "refractive_index_at_589_nm": 2.06, "refractive_index_at_589_nm_by_polarisation": {"perpendicular to the ab plane": 2.03, "along a": 2.07, "along b": 2.08}, "birefringence_at_long_wavelengths": 0.044, "birefringence_at_589_nm": 0.051, "abbe_number": 24, "onset_of_direct_absorption_at_1_per_μm_eV": 4.57, "onset_above_band_gap_eV": 0.35, "onset_of_direct_absorption_at_10_per_μm_eV": 4.79, "direct_absorption_at_589_nm_per_μm": 0, "efficiency_of_an_ideal_solar_cell_0.5_μm_thick_by_direct_absorption_percent": 0.0}, "structure": {"cell": {"a": 11.521, "b": 8.921, "c": 6.443, "beta": 106.78}, "sites": [["Th", "4i", 0.1962, 0, 0.4321], ["Br", "4i", 0.075, 0, 0.7845], ["Br", "8j", 0.1426, 0.2994, 0.2454], ["Cl", "4i", 0.3643, 0, 0.2481]], "relaxed_in": "r²SCAN+rVV10", "starting_structure": "a calculated one, made by putting other elements into a structure from the Materials Project or the Crystallography Open Database and relaxing it with the learned potential PET-OMat"}, "ground_state": {"method": "r²SCAN+rVV10", "program": "dft", "energy_above_hull_meV_per_atom": 46, "magnetic_order": "none"}, "notes_on_the_results": {"notes": ["Every transition is moved up by 0.70 eV, which makes the least direct gap 4.22 eV, as in HSE06. That is also its band gap.", "The transition across r²SCAN+rVV10's least direct gap, at the zone-boundary point k = (0, 0, 0.5), is weak: its Kane energy 2|p|²/m is 0.02 eV, as a mean over polarisations. The first transition at that point whose mean Kane energy is 1 eV or more lies 0.85 eV higher.", "Direct absorption that is under 1 per μm, but can still matter in a thick piece, begins at the least direct gap of 4.22 eV.", "Some polarisation reaches 1 per μm at 4.52 eV, and at 4.64 eV all of them do, a spread of 0.12 eV. The first polarisation lies at 12° from a and the last at 7° from c, 68° apart.", "Up to 11 eV, the mean ε₂, smoothed by 0.1 eV, has peaks of 4.3 at 6.3 eV and 5.1 at 8.2 eV.", "The remaining notes are on the crystal's structure and ground state.", "The crystal's relaxation moved far from the starting structure."]}, "run_times": {"this_property": ["HSE06 single point with band energies (10 atoms, 18 k-points, bands at 4 k-points): 16 s on 16 vCPUs (Intel Xeon).", "r²SCAN+rVV10 single point with independent-particle optics (10 atoms, 60 k-points, 120 bands, k·p interpolation between the k-points): 73 s on 4 vCPUs (Intel Xeon).", "r²SCAN+rVV10 single point with independent-particle optics (10 atoms, 60 k-points, 1 k-point for the optics, 51 empty bands): 37 s on 4 vCPUs (Intel Xeon).", "Together these used 12 vCPU-minutes."]}}